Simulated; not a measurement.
{"formula": "CoSe", "space_group": "P6_3/mmc", "property": "phonon-limited electrical resistivity", "method": {"name": "An attempt at harmonic phonons and their coupling to the electrons by linear response in r²SCAN, without spin–orbit coupling, and then at the Boltzmann equation, whose result our own script scales to the converged plasma energy", "program": "dft", "known_error": "In our tests it gave 0.35 to 1.6 times the measured resistivities of 37 compounds, and typically 0.85 times."}, "notes": ["Spin fluctuations are left out, and if they are strong here they would add to the resistivity.", "The remaining notes are on the crystal's structure and ground state.", "A real form can lie above another if it is made at high pressure or temperature. DFT can also misrank two forms, as r²SCAN puts rutile above anatase, and hcp Co above bcc.", "A non-collinear magnetic order, of which none was calculated, may be lower.", "Without a U, r²SCAN can turn an insulating sulfide or selenide with moments into a metal, as r²SCAN did GaV₄S₈ in our tests, though most such metals had no gap in HSE06 either.", "r²SCAN can give a metal moments that are too large, or that the real one lacks, and can choose the wrong order."], "caution": "Some of these results are doubtful; see the notes after them.", "structure": {"cell": {"a": 3.737, "c": 5.175}, "sites": [["Co", "2a", 0, 0, 0], ["Se", "2c", "1/3", "2/3", 0.25]], "relaxed_in": "r²SCAN", "starting_structure": "a calculated one from the Materials Project"}, "values": {"resistivity_300K_microohm_cm": null}, "ground_state": {"method": "r²SCAN", "program": "dft", "energy_above_hull_meV_per_atom": 85, "magnetic_order": "ferromagnetic"}, "notes_on_the_results": {"notes": ["No value is given. The ground state has moments, which a run in PBEsol didn't keep, and this calculation is of the crystal without them.", "The run's numbers follow all the same. They may be far off.", "The DFT code relaxed the crystal again in r²SCAN, where its volume is 8.0% smaller and its cell's proportions change by 9%. Linear response gave its harmonic phonons and their coupling to the electrons, on a mesh that stands for a supercell 14 Å wide. The electrons' smearing of 0.4 eV, with which the phonons were calculated, can hide a weak charge-density wave. For the sums over the Fermi surface, the phonons and their coupling were interpolated onto a much denser mesh.", "By the Boltzmann equation, phonons give a perfect crystal 30.8 μΩ cm at 300 K, as the inverse of its mean conductivity. It is 41.0 in the plane of a and b, and 20.6 along c.", "Carriers, in r²SCAN: a plasma energy of 4.64 eV, 0.77 states per eV per atom at the Fermi level, and a root mean square speed of 0.39 × 10⁶ m/s. The plasma energy is a root mean square over directions. It is 3.77 in the plane of a and b, and 6.02 along c.", "Scattering: λ = 0.53, and λ_tr = 0.69 with each collision counted by how much it turns the current. Half of λ_tr comes from phonons under 18.2 meV. The lifetime, by Drude's formula, is 7.37 fs.", "In μΩ cm, the resistivity is 1207 λ_tr over the square of the plasma energy in eV, times 0.96 for how fully 300 K excites the phonons, and times 0.84 for the rest: the current favours the states that scatter least, and the bands change within kT of the Fermi level. With only the temperature and the phonons' excitation changed, as in Ziman's formula, it rises by 0.363% per K at 300 K, and falls to 4.64 μΩ cm at 77 K, where that formula errs high. Half of the resistivity at 77 K comes from phonons under 15.7 meV.", "The mean free path, weighted by the current, is 3.81 nm. A square wire 8 nm wide along c, the best of three directions at right angles, would have 27.9 μΩ cm, if its walls scatter every electron diffusely. Wires in other directions may differ: in our two tests on cubic metals, they gave up to 7% more in NiAl, and about twice as much in ReO₃.", "By Drude's formula, the resistivity is scaled from the plasma energy on the Fermi surface's mesh to the converged one. The mean free path isn't scaled, and its change with the mesh isn't given. With an eighth of the points on the mesh for the Fermi surface, the resistivity comes out 1% lower, and the wire's differs by 1%. The full mesh's density of states is within 3% of the converged one. The phonons' own mesh wasn't refined. At q = (0, 0, 0.5) and q = (0.5, 0, 0.5) in the reciprocal axes of the cell that is given, where a distortion would double the primitive cell, the phonons are merely interpolated, so an instability there could be missed.", "The remaining notes are on the crystal's structure and ground state.", "The crystal lies 85 meV per atom above another structure of this formula, one built by analogy with a form of MnSe, in space group F-43m."]}, "run_times": {"this_property": ["r²SCAN single point (4 atoms, 180 k-points): 5 s on 4 vCPUs (Intel Xeon).", "r²SCAN relaxation (4 atoms, 700 k-points, 6 steps): 13 s on 4 vCPUs (Intel Xeon).", "r²SCAN relaxation (4 atoms, 4,693 k-points, 4 steps): 16 s on 16 vCPUs (Intel Xeon).", "r²SCAN DFPT electron–phonon coupling with its ground state, Boltzmann resistivity and Eliashberg equations (4 atoms, 384 k-points, 48-point q-mesh, 10,368-point fine k- and q-mesh): 4.2 min on 16 vCPUs (Intel Xeon).", "Together these used 72 vCPU-minutes."]}}